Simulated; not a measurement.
{"formula": "YTe3", "space_group": "Cmcm", "property": "relaxed structure and ground state", "method": {"name": "rev-vdW-DF2", "program": "VASP 6.6.1", "in_general": "The crystal is relaxed with density functional theory in VASP, a plane-wave PAW code, using rev-vdW-DF2, a nonlocal van der Waals functional, with spin. DFT starts from a learned potential's guess (PET-MAD or PET-OMat) where that lies near the starting structure, and from the starting structure too where the guess goes far. A few collinear magnetic orders are tried wherever a moment survives, and the relaxation keeps the starting symmetry unless such an order lowers it. All this is at 0 K, for perfectly ordered crystals, without zero-point energy, spin–orbit coupling or a Hubbard U. VASP gives the energies, forces and stresses, and our own optimiser moves the atoms and the cell, with the stress corrected for the finite cutoff."}, "structure": {"cell": {"a": 4.321, "b": 25.609, "c": 4.329}, "sites": [["Y", "4c", 0, 0.1697, 0.25], ["Te", "4c", 0, 0.2941, 0.25], ["Te", "4c", 0, 0.5721, 0.25], ["Te", "4c", 0, 0.9279, 0.25]], "relaxed_in": "rev-vdW-DF2", "starting_structure": "a calculated one from the Materials Project", "before_relaxation": {"space_group": "Cmcm", "cell": {"a": 4.337, "b": 26.363, "c": 4.338}, "sites": [["Y", "4c", 0, 0.1716, 0.25], ["Te", "4c", 0, 0.2932, 0.25], ["Te", "4c", 0, 0.5756, 0.25], ["Te", "4c", 0, 0.9244, 0.25]]}}, "values": {"volume_Å3_per_atom": 29.94, "density_g_per_cm3": 6.54, "formation_energy_eV_per_atom": -0.955, "band_gap_eV": 0.0, "magnetic_order": "none"}, "notes_on_the_results": {"notes": ["Relaxed YTe₃: space group Cmcm, 8 atoms in the primitive cell, 29.94 Å³ per atom, 6.54 g/cm³", "Neighbours: Y has 9 Te (1 at 3.18, 4 at 3.20 and 4 at 3.31 Å). Te1 has 5 Y (1 at 3.18 and 4 at 3.20 Å). Te2 has 4 Te at 3.06 Å and 2 Y at 3.31 Å. Te3 has 4 Te at 3.06 Å and 2 Y at 3.31 Å.", "The strongest bonds, judged by their lengths, form layers, and the shortest contact between those is Te–Te at 4.28 Å.", "Formation energy: −0.955 eV per atom, from hcp Y (space group P6_3/mmc) and trigonal Te (space group P3_121).", "Magnetism: no moments. No lower state came from starting with parallel spins.", "Band gap (rev-vdW-DF2): none, so it is a metal. The density of states at the Fermi level, averaged over about 0.1 eV, is 0.24 per eV per atom."]}, "run_times": {"this_calculation": ["VASP, rev-vdW-DF2 single point, 3 runs (8 atoms, light settings): from 61 s (96 k-points) to 2.1 min (36 k-points, spin-polarised) on 16 vCPUs, summing to 4.5 min.", "The learned potential PET-OMat, finite-difference Hessian to precondition DFT's relaxation, 2 runs (8 atoms): 10 s each on 4 vCPUs (AMD EPYC).", "VASP, rev-vdW-DF2 relaxation, 2 runs (8 atoms): 6.3 min (196 k-points, 6 steps) and 8.2 min (96 k-points, 8 steps) on 16 vCPUs (AMD EPYC).", "VASP, rev-vdW-DF2 single point with band energies (8 atoms, 196 k-points, bands at 114 k-points): 3.0 min on 16 vCPUs (AMD EPYC).", "Together these used 5.9 vCPU-hours."]}}